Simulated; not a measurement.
{"formula": "KTlGeTe2S", "space_group": "C2/m", "property": "electric field gradients and quadrupole couplings", "method": {"name": "r²SCAN+rVV10", "program": "dft", "known_error": "In our tests on 74 crystals, 83 quadrupole couplings of various elements lay typically 10% from the measured ones, and within 25% four times in five, though small ones can be far off."}, "notes": ["The gradients are for atoms at rest. Vzz is the tensor's principal value of largest size. A coupling is the size of eQVzz/h, for the isotope's tabulated quadrupole moment Q (Stone, IAEA, INDC(NDS)-0833, 2021). A site's number counts its element's sites in the structure's order.", "Spin–orbit coupling is left out, which can move the gradients at and beside Tl and Te. In our tests it moved some heavy elements' by next to nothing, and Bi's in Bi₂Se₃ by over half.", "We haven't compared a gradient at Tl with measurement, so the known error doesn't cover it.", "The remaining notes are on the crystal's structure and ground state.", "The gap in r²SCAN+rVV10 is typically 20 to 30% too narrow, by our tests."], "caution": "Some of these results are doubtful; see the notes after them.", "structure": {"cell": {"a": 13.742, "b": 6.929, "c": 10.213, "beta": 125.71}, "sites": [["K", "4i", 0.243, 0, 0.854], ["Tl", "4i", 0.39, 0, 0.6148], ["Ge", "4i", 0.1067, 0, 0.1795], ["Te", "4i", 0.0871, 0, 0.4108], ["Te", "4i", 0.3185, 0, 0.253], ["S", "4g", 0, 0.2445, 0]], "relaxed_in": "r²SCAN+rVV10", "starting_structure": "a calculated one from the Open Quantum Materials Database"}, "values": {"sites": {"K": {"Vzz_1e21_V_per_m2": 1.23, "asymmetry": 0.34, "Vzz_axis": "at 58° to its shortest bond (to S)", "isotope": "39K", "quadrupole_coupling_size_MHz": 1.8, "highest_NQR_line_MHz": 0.914}, "Tl": {"Vzz_1e21_V_per_m2": 5.05, "asymmetry": 0.93}, "Ge": {"Vzz_1e21_V_per_m2": 5.49, "asymmetry": 0.93, "isotope": "73Ge", "quadrupole_coupling_size_MHz": 26.0, "highest_NQR_line_MHz": 4.01}, "Te1": {"Vzz_1e21_V_per_m2": 55.4, "asymmetry": 0.01}, "Te2": {"Vzz_1e21_V_per_m2": 57.5, "asymmetry": 0.33}, "S": {"Vzz_1e21_V_per_m2": -14.9, "asymmetry": 0.46, "isotope": "33S", "quadrupole_coupling_size_MHz": 25.0, "highest_NQR_line_MHz": 12.9}}}, "ground_state": {"method": "r²SCAN+rVV10", "program": "dft", "energy_above_hull_meV_per_atom": 24, "magnetic_order": "none"}, "notes_on_the_results": {"notes": ["Where the asymmetry is near 1, Vzz's sign and axis say little.", "The remaining notes are on the crystal's structure and ground state.", "The crystal's relaxation began in space group P-1 with 12 atoms in the primitive cell, and ended within 0.03 Å of the higher symmetry of space group C2/m."]}, "run_times": {"this_property": ["r²SCAN+rVV10 single point with electric field gradients (12 atoms, 120 k-points): 13 s on 16 vCPUs (Intel Xeon)."]}}